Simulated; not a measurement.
{"formula": "Cs3As", "space_group": "P6_3cm", "property": "orbital make-up of the electronic states", "method": {"name": "r²SCAN+rVV10, with Löwdin's projections of the states", "program": "our DFT code", "known_error": "In our tests on 61 crystals, our DFT code and VASP agreed within 0.05 eV on a centre and 1 point on a share nine times in ten, but another choice of orbitals often changes a share by 10 to 60% of itself, and typically moves a centre by 0.1 eV, or by 0.3 for an early metal's d and 0.7 for a metal's p."}, "notes": ["Our DFT code projects the states on free atoms' orbitals, made orthogonal by Löwdin's method, and our own script averages over energy, so counts and shares are approximate.", "A shell's centre is the mean energy of the middle 80% of its filled states, over all its element's atoms, and its marks are the means around their 10% and 90% points. Its count includes its share of the bonds, so a formally empty shell has one too.", "Energies are from the valence-band top, and states are counted down to −17 eV. A shell may have gaps between its marks, so its centre is a mean and needn't be a level. Weight in a distant band can pull a mark far out, and the centre too.", "The shares of the highest filled and the lowest empty state are means over any states that are degenerate with them. Those within 0.3 eV can differ, since a flatter band nearby can outweigh that state.", "The empty d shell of Cs isn't projected on, so the other atoms' shares take in part of that weight.", "These states are calculated without spin–orbit coupling, which would split Cs 5p."], "caution": "Some of these results are doubtful; see the notes after them.", "values": {"filled_shells": {"Cs 5p": {"electrons_per_atom": 5.9, "centre_eV": -10.02, "lower_mark_eV": -10.7, "upper_mark_eV": -9.5}, "As 4s": {"electrons_per_atom": 1.8, "centre_eV": -8.32, "lower_mark_eV": -9.8, "upper_mark_eV": -8.2}, "As 4p": {"electrons_per_atom": 4.8, "centre_eV": -0.38, "lower_mark_eV": -0.7, "upper_mark_eV": -0.1}}, "shares_within_0.3_eV_of_the_valence_band_top_percent": {"As 4p": 84, "the rest": 16}, "shares_within_0.3_eV_of_the_conduction_band_bottom_percent": {"As 4s": 10, "As 4p": 10, "the rest": 80}, "shares_of_the_highest_filled_state_percent": {"As 4p": 86, "the rest": 14}, "shares_of_the_lowest_empty_state_percent": {"As 4s": 13, "As 4p": 2, "the rest": 86}}, "structure": {"cell": {"a": 10.652, "c": 11.097}, "sites": [["Cs", "2a", 0, 0, 0], ["Cs", "4b", "1/3", "2/3", 0.1554], ["Cs", "6c", 0.29, 0, 0.2556], ["Cs", "6c", 0.3705, 0, 0.926], ["As", "6c", 0.3271, 0, 0.5894]], "relaxed_in": "r²SCAN+rVV10", "starting_structure": "a measured one from the Crystallography Open Database"}, "ground_state": {"method": "r²SCAN+rVV10", "program": "our DFT code", "energy_above_hull_meV_per_atom": 0, "magnetic_order": "none"}, "notes_on_the_results": {"notes": ["The highest energy at which Cs 5p holds most of the states is −9.42 eV, and the next band begins 0.85 eV above that.", "The rest of the states lies in shells that aren't named, such as most elements' outer s, or in no orbital, as between the atoms. At the conduction-band bottom it is so large that the named shells are a poor description. Most metals' empty p shells aren't projected on, so their neighbours' counts and shares take in part of that weight.", "The remaining notes are on the crystal's structure and ground state.", "In r²SCAN+rVV10, a gap as narrow as this crystal's is often half the real one, or less."]}, "run_times": {"this_property": ["Our DFT code, r²SCAN+rVV10 single point with density of states (24 atoms, 48 k-points, 180-point k-mesh for the density of states): 2.5 min on 16 vCPUs (AMD EPYC)."]}}